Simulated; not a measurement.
{"formula": "BaZnF4", "space_group": "Cmc2_1", "property": "Raman spectrum", "method": {"name": "harmonic modes at Γ, from force constants, Born charges and Raman tensors by perturbation theory in r²SCAN, with Placzek's formula for a powder's areas at 532 nm and 300 K, off resonance", "program": "The DFT code, with our own scripts for the modes, their symmetries and their areas", "known_error": "In our tests on 40 insulators, half of 110 measured Raman lines were met within 1.4%, and nine in ten within 7%; the line of largest area was the one that is measured strongest in 8 of 10 crystals (whose spectra we took from memory), and no efficiency was set against a measured one."}, "notes": ["Strongest means of largest area. Widths aren't calculated, and a narrow line may stand taller.", "Only a few kinds of bond are examined in naming a mode's motion, so it may also stretch others.", "The remaining notes are on the crystal's structure and ground state.", "The gap of a halide in r²SCAN is typically 25 to 35% too narrow, by our tests."], "values": {"lines_allowed_by_symmetry": 33, "strongest_line_cm-1": 254, "strongest_line_percent_of_area": 16, "strongest_line_efficiency_1e-9_per_cm_per_sr": 6.5, "total_efficiency_1e-9_per_cm_per_sr": 41, "lines": [{"frequency_cm-1": 53, "symmetry": "B2", "area_percent_of_strongest": 23, "kinetic_energy_and_motion": "Ba 60%, F 30%"}, {"frequency_cm-1": 71, "symmetry": "A1", "area_percent_of_strongest": 16, "kinetic_energy_and_motion": "Ba 83%"}, {"frequency_cm-1": 77, "symmetry": "A2", "area_percent_of_strongest": 3, "kinetic_energy_and_motion": "Ba 66%, Zn 26%"}, {"frequency_cm-1": 87, "symmetry": "B2", "area_percent_of_strongest": 24, "kinetic_energy_and_motion": "F 44%, Ba 31%, Zn 24%"}, {"frequency_cm-1": 93, "symmetry": "A1", "area_percent_of_strongest": 43, "kinetic_energy_and_motion": "F 66%, Ba 18%, Zn 16%"}, {"frequency_cm-1": 112, "symmetry": "B1", "area_percent_of_strongest": 5, "kinetic_energy_and_motion": "Zn 53%, Ba 36%"}, {"frequency_cm-1": 114, "symmetry": "A2", "area_percent_of_strongest": "<1", "kinetic_energy_and_motion": "Zn 68%, Ba 28%"}, {"frequency_cm-1": 136, "symmetry": "A1", "area_percent_of_strongest": 21, "kinetic_energy_and_motion": "F 42%, Zn 31%, Ba 28%"}, {"frequency_cm-1": 144, "symmetry": "B2", "area_percent_of_strongest": 21, "kinetic_energy_and_motion": "F 50%, Ba 43%"}, {"frequency_cm-1": 161, "symmetry": "A1", "area_percent_of_strongest": 25, "kinetic_energy_and_motion": "F 96%"}, {"frequency_cm-1": 167, "symmetry": "B2", "area_percent_of_strongest": 7, "kinetic_energy_and_motion": "F 76%, Zn 21%"}, {"frequency_cm-1": 169, "symmetry": "B1", "area_percent_of_strongest": 10, "kinetic_energy_and_motion": "F 77%, Zn 21%"}, {"frequency_cm-1": 180, "symmetry": "A1", "area_percent_of_strongest": 43, "kinetic_energy_and_motion": "F 92%"}, {"frequency_cm-1": 183, "symmetry": "B2", "area_percent_of_strongest": 9, "kinetic_energy_and_motion": "F 85%"}, {"frequency_cm-1": 183, "symmetry": "A2", "area_percent_of_strongest": 42, "kinetic_energy_and_motion": "F 98%"}, {"frequency_cm-1": 192, "symmetry": "A1", "area_percent_of_strongest": 13, "kinetic_energy_and_motion": "F 69%, Zn 26%"}, {"frequency_cm-1": 198, "symmetry": "B1", "area_percent_of_strongest": 8, "kinetic_energy_and_motion": "F 88%"}, {"frequency_cm-1": 203, "symmetry": "A2", "area_percent_of_strongest": 5, "kinetic_energy_and_motion": "F 99%"}, {"frequency_cm-1": 224, "symmetry": "B2", "area_percent_of_strongest": 9, "kinetic_energy_and_motion": "F 68%, Zn 32%"}, {"frequency_cm-1": 241, "symmetry": "A1", "area_percent_of_strongest": 26, "kinetic_energy_and_motion": "F 50%, Zn 40%"}, {"frequency_cm-1": 242, "symmetry": "B2", "area_percent_of_strongest": 8, "kinetic_energy_and_motion": "F 72%, Zn 24%"}, {"frequency_cm-1": 245, "symmetry": "A2", "area_percent_of_strongest": "<1", "kinetic_energy_and_motion": "F 93%"}, {"frequency_cm-1": 254, "symmetry": "B1", "area_percent_of_strongest": 100, "kinetic_energy_and_motion": "F 98%"}, {"frequency_cm-1": 278, "symmetry": "A1", "area_percent_of_strongest": 15, "kinetic_energy_and_motion": "F 81%, Zn 19%"}, {"frequency_cm-1": 293, "symmetry": "A1", "area_percent_of_strongest": 57, "kinetic_energy_and_motion": "F 94%; stretches Zn–F"}, {"frequency_cm-1": 310, "symmetry": "B2", "area_percent_of_strongest": 5, "kinetic_energy_and_motion": "F 86%"}, {"frequency_cm-1": 324, "symmetry": "A2", "area_percent_of_strongest": "<1", "kinetic_energy_and_motion": "F 97%; stretches Zn–F"}, {"frequency_cm-1": 339, "symmetry": "B1", "area_percent_of_strongest": 3, "kinetic_energy_and_motion": "F 98%; stretches Zn–F"}, {"frequency_cm-1": 367, "symmetry": "B2", "area_percent_of_strongest": 10, "kinetic_energy_and_motion": "F 75%, Zn 24%; stretches Zn–F"}, {"frequency_cm-1": 408, "symmetry": "B2", "area_percent_of_strongest": 6, "kinetic_energy_and_motion": "F 89%; stretches Zn–F"}, {"frequency_cm-1": 428, "symmetry": "A1", "area_percent_of_strongest": 56, "kinetic_energy_and_motion": "F 88%; stretches Zn–F"}, {"frequency_cm-1": 442, "symmetry": "A1", "area_percent_of_strongest": 26, "kinetic_energy_and_motion": "F 86%; stretches Zn–F"}, {"frequency_cm-1": 485, "symmetry": "B2", "area_percent_of_strongest": "<1", "kinetic_energy_and_motion": "F 97%; stretches Zn–F"}], "optical_modes_by_where_symmetry_allows_them": {"Raman": "6A2", "Raman and infrared": "11A1 + 5B1 + 11B2"}, "mean_electronic_permittivity": 2.41}, "structure": {"cell": {"a": 4.212, "b": 14.497, "c": 5.823}, "sites": [["Ba", "4a", 0, 0.1463, 0], ["Zn", "4a", 0, 0.4122, 0.0375], ["F", "4a", 0, 0.0777, 0.5483], ["F", "4a", 0, 0.3012, 0.2394], ["F", "4a", 0, 0.3312, 0.767], ["F", "4a", 0, 0.4718, 0.3615]], "relaxed_in": "r²SCAN", "starting_structure": "a measured one from the Crystallography Open Database"}, "ground_state": {"method": "r²SCAN", "program": "dft", "energy_above_hull_meV_per_atom": 2, "magnetic_order": "none"}, "notes_on_the_results": {"notes": ["In the vibration at 254 cm⁻¹, with the largest move of an atom taken as 0.1 Å, the first-order changes of length include −0.08 to +0.08 Å for Ba–F (2.64 to 3.00 Å long, and changing most at 2.64).", "For the three strongest lines, the sites with at least 15% of the kinetic energy are: F3 (75%) and F2 (22%) in the B1 line at 254 cm⁻¹; F2 (36%), F3 (28%) and F4 (26%) in the A1 line at 293 cm⁻¹; F3 (62%) in the A1 line at 428 cm⁻¹. An element's sites are numbered in the structure's order.", "Polar modes are given at their transverse frequencies, with only the Raman area that is scattered within about 15 cm⁻¹ of those. Their longitudinal and oblique waves scatter at other frequencies, up to 499 cm⁻¹, and are left out of the lines, the total and the shares.", "A separate calculation of its harmonic spectrum, by frozen waves, found no imaginary mode at its own wavevectors."]}, "run_times": {"this_property": ["r²SCAN DFPT Γ-point phonons, permittivity and Born charges with their ground state (12 atoms, 48 k-points, further k-points of its own for the field's response): 24 s on 16 vCPUs (AMD EPYC).", "r²SCAN DFPT Raman tensors and χ⁽²⁾ with their ground state (12 atoms, 48 k-points, 144-point k-mesh for the density and further k-points of its own for the field's response): 28 s on 16 vCPUs (AMD EPYC).", "Together these used 14 vCPU-minutes."]}}